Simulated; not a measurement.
{"reaction": "[Ru(H₂O)₆]³⁺ + N₂H₄ ⇌ [Ru(N₂H₄)(H₂O)₅]³⁺ + H₂O", "what": "Binding of N₂H₄, to give Ru(III) with 1 × hydrazine, at a net charge of +3", "ligand": {"name": "hydrazine", "as_a_neutral_molecule": "N₂H₄", "SMILES_without_its_movable_protons,_and_with_its_donors_numbered": "[NH2:1][NH2:2]"}, "about": "An equilibrium in water at 25 °C and infinite dilution, of the sort that decides what wet etches, cleans and polishes dissolve and keep in solution. A complex here has one central atom, and is given in its lowest form found, with whatever number of bound waters that has. Ions and ligands are crossed to fill series, so many of these species would really precipitate, polymerise or react further, or form too slowly to be seen, and none of that is considered.", "series": ["Binding of N₂H₄, to give M(III) with 1 × hydrazine, at a net charge of +3", "Binding of L, with a charge of 0, to give Ru(III) with 1 × L, at a net charge of +3", "Binding of N₂H₄, to give Ru(III) with n × hydrazine, at a net charge of +3"], "method": {"solvent": "There are two models of the water, both inside a continuum. The fuller one gives each solute 12 explicit outer waters, beyond any that are bound to its centre. The other has no outer waters. The continuum has no hydrogen bonds, and hydrates small or highly charged ions too weakly, so without outer waters a reaction that neutralises charge is often too favourable by many powers of ten.", "structures": "The learned potential OrbMol-v2, with a cheap continuum and corrections from DFT, searched the number of bound waters, the donors, the protons' places, the shape and the conformation. The lowest forms were then relaxed in B3LYP-D4 by PySCF, in C-PCM water with SMD's radii, with def2-SVP on H to F, def2-TZVP on heavier atoms (less the main groups' f functions), and diffuse functions on N, chalcogens and halogens. They were ranked by their free energy in ωB97M-V, the main method, less 8 kJ/mol for each bound water, which is our estimate of its gain from outer waters. The lowest was given outer waters, as were any close second and any likely form with one or two more bound waters, which may last only among outer ones. The lowest of those was then taken, by that method and the potential's vibrations, or by DFT's own where those were in doubt. It's used in every method. The model with no outer waters uses the form from which that cluster was begun, which needn't be its own lowest. Except under its clusters, a species is described below as it is with no outer waters.", "outer_waters": "The learned potential searched about 250 arrangements of the outer waters on that form, and B3LYP-D4 relaxed the whole of the likeliest cluster in which the solute keeps its protons and ligands. Its vibrations are from one-sided differences of DFT's forces, less the potential's estimate of their anharmonic error. A solute X has the chemical potential of X(H₂O)₁₂, less that of (H₂O)₁₂ at a twelfth of the liquid's concentration. One minimum so stands for the liquid's many arrangements. Bound waters may come off as it relaxes, which leaves more than 12 outer ones, and those further ones are subtracted at water's own chemical potential. The solute's conformation isn't searched again among the waters, so it may keep an inner hydrogen bond that they would really open. A free ligand, or an ion with only water's ligands, usually has the mean of two or three independent searches. Any CCSD(T) value with outer waters is ωB97M-V's, plus what CCSD(T) changes in the reaction without them, in which each proton is for this counted as H₃O⁺ less H₂O. There is none if a species has another form among the waters.", "free_energies": "All methods share the terms for nuclear motion: a rigid rotor with B3LYP-D4's unscaled harmonic vibrations, from differences of its forces, with Grimme's free-rotor entropy for modes under about 100 cm⁻¹. Small imaginary wavenumbers, which waters' nearly free turns often give, count as real. The terms include the spin's multiplicity and the symmetry number, which for a complex and its clusters is that of its donors on the nearest ideal polyhedron, halved if it's chiral and its ligand isn't. A linear complex has the whole molecule's, if that is larger. Other forms, conformers and orbital degeneracy aren't counted. Solutes are at 1 mol/L, and water is the pure liquid.", "energies": "Final energies are single points by PySCF, in the def2-TZVPD basis with density fitting, in SMD's continuum of water at 25 °C, with SMD18's radii for Br and I and at least 2 Å for each metal. Elements past Kr have def2's scalar-relativistic core potentials, and there is no other relativity, no spin–orbit coupling and no counterpoise correction. The second continuum is C-PCM, with 1.2 times the van der Waals radii (1.32 Å for H, and at least 2.4 Å for metals) and no surface tensions. The values in a vacuum are on the same structures. There most ions with two or more negative charges don't bind their last electrons, which only the basis holds in. Open shells are unrestricted. Several fillings of the centre's open shell were tried where its levels lie close.", "water": "With outer waters, a water molecule's chemical potential is the step from (H₂O)₁₂ to (H₂O)₁₃, by the means of about 16 searches of each. Without them, it's that of one molecule in the continuum, at 55.34 mol/L.", "properties": "Charges, spins and Wiberg's bond orders are of ωB97M-V's orbitals in SMD, in intrinsic atomic orbitals that are built on the free atoms' Hartree–Fock orbitals. The frontier levels are that calculation's too, where the lowest empty one is often a diffuse state, and the dipole is about the centre of mass.", "tests": "Of 464 species that were searched again with twice the starts, 13 came out over 14 kJ/mol lower with outer waters, which is 2.5 powers of ten in a constant, and 13 as much higher. The largest fall was 25 kJ/mol. Of 925 searches of outer waters on ions that had several, 1 ended over 25 kJ/mol above their middle one, or the lower of two. Such a stray is left out, but wouldn't be noticed in a complex with a ligand, which nearly always has only one. In 189 reactions with no outer waters, ωB97M-V/def2-QZVPPD was 2.9 kJ/mol from the main method on average (4.2% of their free energies' mean size). In 189 reactions with no outer waters, ωB97M-V by Psi4 was 0.9 kJ/mol from the main method on average (1.3% of their free energies' mean size).", "runs": "The runs below include those on rival forms, whose warnings needn't apply to the forms that are used."}, "results": [{"model": "with 12 outer waters", "equation": "[Ru(H₂O)₆]³⁺ + N₂H₄ ⇌ [Ru(N₂H₄)(H₂O)₅]³⁺ + H₂O", "known_error": "Against 553 binding constants that were measured, or follow from measured constants, ωB97M-V's values with 12 outer waters were 2.5 powers of ten off on average (50% of their mean size), with a mean error of +1.8. The other methods' average misses were: PBE0-D3(BJ) 3.3, r²SCAN-D4 2.9, CCSD(T) 2.5 (on 131). Between like-charged cases that differ only in the ion or the ligand, the 2741 changes were off by 67% of their measured mean size, and 92% of the 1754 of a power of ten or more had the right sign. Within one oxidation state, the 2708 changes were off by 67% of their measured mean size, and 92% of the 1736 of a power of ten or more had the right sign. The check of ωB97M-V, whose marks were 2 powers of ten, 50% and 85%, was missed. For the 270 with a ligand that we class, like this one, as binding by one donor, the mean error was +0.3, with a standard deviation of 1.9. Too few have this case's charges or this ion or this ligand to give an error for those.", "scatter": "Independent searches of one solute's outer waters scatter by about 6 kJ/mol, which here is a standard deviation of about 1.3 in the value.", "log₁₀ K of binding": {"ωB97M-V": 7.9, "PBE0-D3(BJ)": 8.4, "r²SCAN-D4": 8.1}, "agreement": "The 3 methods agree in sign, and span 0.5, or 6% of ωB97M-V's value. They share the structures and the model of the water, whose errors aren't in that spread."}, {"model": "with no outer waters", "equation": "[Ru(H₂O)₆]³⁺ + N₂H₄ ⇌ [Ru(N₂H₄)(H₂O)₅]³⁺ + H₂O", "known_error": "Against 553 binding constants that were measured, or follow from measured constants, ωB97M-V's values with no outer waters were 9.3 powers of ten off on average (185% of their mean size), with a mean error of +9.3. The other methods' average misses were: PBE0-D3(BJ) 10.0, r²SCAN-D4 10.1, LC-ωPBE-D3(BJ) 10.4, CCSD(T) 9.1 (on 188). Between like-charged cases that differ only in the ion or the ligand, the 2741 changes were off by 121% of their measured mean size, and 93% of the 1754 of a power of ten or more had the right sign. Within one oxidation state, the 2708 changes were off by 120% of their measured mean size, and 93% of the 1736 of a power of ten or more had the right sign. The check of ωB97M-V, whose marks were 2 powers of ten, 50% and 85%, was missed. For the 270 with a ligand that we class, like this one, as binding by one donor, the mean error was +6.9, with a standard deviation of 5.1. Too few have this case's charges or this ion or this ligand to give an error for those.", "log₁₀ K of binding": {"ωB97M-V": 13.0, "PBE0-D3(BJ)": 15.2, "r²SCAN-D4": 15.3, "LC-ωPBE-D3(BJ)": 14.1}, "agreement": "The 4 methods agree in sign, and span 2.3, or 18% of ωB97M-V's value. They share the structures and the model of the water, whose errors aren't in that spread.", "in_another_continuum": {"ωB97M-V in C-PCM": 16.4}}], "free_energy's_parts_kJ_per_mol": {"ωB97M-V energy in a vacuum": -158.3, "ωB97M-V SMD solvation": 70.6, "B3LYP-D4 nuclear motion, with spin and symmetry": 13.7, "total with no outer waters": -74.0, "ωB97M-V change to the model with outer waters": 28.8, "total with 12 outer waters": -45.2}, "species": [{"species": "[Ru(H₂O)₆]³⁺", "spin": "doublet", "spins_tried": ["doublet"], "ωB97M-V_⟨S²⟩": 0.752, "coordination_number": 6, "shape": "octahedral", "bonds_to_the_centre": [{"donor": "H₂O", "B3LYP-D4_lengths_Å": [2.025, 2.026, 2.033, 2.034, 2.084, 2.084], "ωB97M-V_bond_orders": [0.41, 0.41, 0.41, 0.41, 0.35, 0.35]}], "ωB97M-V_charges_e": {"Ru": 1.47, "H₂O, on average": 0.26}, "ωB97M-V_spin_on_the_centre": 0.92, "most_positive_proton": {"on": "O", "ωB97M-V_charge_e": 0.459, "B3LYP-D4_bond_length_Å": 0.975}, "ωB97M-V_levels_eV": {"highest filled": -10.667, "lowest empty": -1.834}, "ωB97M-V_dipole_D": 0.03, "ωB97M-V_SMD_solvation_energy_kJ_per_mol": -1990.6, "B3LYP-D4_zero_point_energy_kJ_per_mol": 409.2, "symmetry_number": 24, "searched": {"relaxations by the learned potential": 396, "constitutions ranked by DFT": 6, "forms that DFT began to relax": 10}, "its_clusters_with_outer_waters": [{"hydrogen_bonds_given_to_the_outer_waters": 12, "hydrogen_bonds_taken_from_them": 2, "ωB97M-V_charge_on_them_e": 0.99, "B3LYP-D4_bonds_to_the_centre_Å": {"H₂O": [2.018, 2.02, 2.039, 2.05, 2.105, 2.11]}, "ωB97M-V_chemical_potential_less_that_with_no_outer_waters_kJ_per_mol": -108.7}, {"hydrogen_bonds_given_to_the_outer_waters": 12, "hydrogen_bonds_taken_from_them": 2, "ωB97M-V_charge_on_them_e": 0.98, "B3LYP-D4_bonds_to_the_centre_Å": {"H₂O": [2.026, 2.027, 2.041, 2.057, 2.096, 2.103]}, "ωB97M-V_chemical_potential_less_that_with_no_outer_waters_kJ_per_mol": -104.3}, {"hydrogen_bonds_given_to_the_outer_waters": 12, "hydrogen_bonds_taken_from_them": 2, "ωB97M-V_charge_on_them_e": 1.02, "B3LYP-D4_bonds_to_the_centre_Å": {"H₂O": [2.021, 2.027, 2.031, 2.058, 2.094, 2.121]}, "ωB97M-V_chemical_potential_less_that_with_no_outer_waters_kJ_per_mol": -104.6}]}, {"species": "N₂H₄", "spin": "singlet", "most_positive_proton": {"on": "N", "ωB97M-V_charge_e": 0.305, "B3LYP-D4_bond_length_Å": 1.021}, "ωB97M-V_most_negative_donor's_charge_e": -0.59, "ωB97M-V_levels_eV": {"highest filled": -9.642, "lowest empty": 1.59}, "ωB97M-V_dipole_D": 2.79, "ωB97M-V_SMD_solvation_energy_kJ_per_mol": -22.7, "B3LYP-D4_zero_point_energy_kJ_per_mol": 139.0, "symmetry_number": 2, "searched": {"relaxations by the learned potential": 132, "constitutions ranked by DFT": 1, "forms that DFT began to relax": 2}, "its_clusters_with_outer_waters": [{"hydrogen_bonds_given_to_the_outer_waters": 0, "hydrogen_bonds_taken_from_them": 2, "ωB97M-V_charge_on_them_e": -0.22, "ωB97M-V_chemical_potential_less_that_with_no_outer_waters_kJ_per_mol": -5.0}, {"hydrogen_bonds_given_to_the_outer_waters": 0, "hydrogen_bonds_taken_from_them": 2, "ωB97M-V_charge_on_them_e": -0.22, "ωB97M-V_chemical_potential_less_that_with_no_outer_waters_kJ_per_mol": 3.2}, {"hydrogen_bonds_given_to_the_outer_waters": 1, "hydrogen_bonds_taken_from_them": 2, "ωB97M-V_charge_on_them_e": -0.2, "ωB97M-V_chemical_potential_less_that_with_no_outer_waters_kJ_per_mol": -6.1}]}, {"species": "[Ru(N₂H₄)(H₂O)₅]³⁺", "spin": "doublet", "spins_tried": ["doublet"], "ωB97M-V_⟨S²⟩": 0.753, "coordination_number": 6, "shape": "octahedral", "opposite_each_other": ["H₂O and H₂O", "H₂O and H₂O", "H₂O and amine N of N₂H₄"], "bonds_to_the_centre": [{"donor": "amine N of N₂H₄", "B3LYP-D4_lengths_Å": [2.083], "ωB97M-V_bond_orders": [0.49]}, {"donor": "H₂O", "B3LYP-D4_lengths_Å": [2.03, 2.038, 2.038, 2.052, 2.132], "ωB97M-V_bond_orders": [0.43, 0.4, 0.4, 0.38, 0.28]}], "ωB97M-V_charges_e": {"Ru": 1.39, "N₂H₄": 0.46, "H₂O, on average": 0.23}, "ωB97M-V_spin_on_the_centre": 0.94, "most_positive_proton": {"on": "O", "ωB97M-V_charge_e": 0.458, "B3LYP-D4_bond_length_Å": 0.975}, "ωB97M-V_levels_eV": {"highest filled": -10.571, "lowest empty": -1.658}, "ωB97M-V_dipole_D": 1.82, "ωB97M-V_SMD_solvation_energy_kJ_per_mol": -1911.8, "B3LYP-D4_zero_point_energy_kJ_per_mol": 491.8, "symmetry_number": 4, "searched": {"relaxations by the learned potential": 704, "constitutions ranked by DFT": 31, "forms that DFT began to relax": 21}, "other_forms": [{"form": "[Ru(N₂H₅)(OH)(H₂O)₄]³⁺", "spin": "doublet", "shape": "octahedral", "donors": {"amine N of N₂H₅": 1, "OH": 1, "H₂O": 4}, "the_ligands'_movable_protons_are_on": {"amine N": 1}, "free_energy_above_it_with_no_outer_waters_kJ_per_mol": {"ωB97M-V": -9.4, "PBE0-D3(BJ)": -9.7, "r²SCAN-D4": -15.4, "LC-ωPBE-D3(BJ)": -8.8}}], "B3LYP-D4_harmonic_wavenumbers_cm⁻¹": "90 103 148 156 162 183 187 199 206 222 226 237 264 291 304 345 376 398 424 447 458 486 512 518 532 546 575 724 768 790 823 838 891 979 1057 1104 1208 1303 1440 1551 1597 1600 1605 1606 1628 1639 2894 3421 3472 3493 3559 3690 3695 3700 3716 3735 3768 3774 3777 3786", "B3LYP-D4_atoms_Å": "Ru 0.000 0.000 0.000; N -0.689 -1.413 1.367; N -0.796 -2.731 0.788; H -1.624 -1.137 1.691; H -0.094 -1.429 2.206; H -1.550 -3.245 1.253; H 0.080 -3.230 0.969; O 0.710 1.449 -1.394; O -0.540 -1.375 -1.392; O 0.522 1.345 1.460; O 1.884 -0.768 0.116; O -1.856 0.826 -0.169; H 0.024 1.793 -1.993; H 1.426 1.131 -1.973; H -0.750 -2.204 -0.842; H 0.107 -1.596 -2.085; H -0.120 1.525 2.171; H 0.864 2.204 1.152; H 2.587 -0.306 -0.377; H 2.019 -1.725 -0.007; H -2.645 0.439 0.251; H -1.925 1.795 -0.100", "forms_compared_with_outer_waters": {"about": "Each is from its own search, and as DFT left it. Their free energies are by ωB97M-V and the learned potential's vibrations, and are unsure by about 10 kJ/mol. ", "forms": [{"form": "[Ru(N₂H₄)(H₂O)₅]³⁺", "spin": "doublet", "shape": "octahedral", "donors": {"amine N of N₂H₄": 1, "H₂O": 5}, "free_energy_kJ_per_mol": 0}, {"form": "[Ru(N₂H₅)(OH)(H₂O)₄]³⁺", "spin": "doublet", "shape": "octahedral", "donors": {"amine N of N₂H₅": 1, "OH": 1, "H₂O": 4}, "the_ligands'_movable_protons_are_on": {"amine N": 1}, "free_energy_kJ_per_mol": 10}]}, "its_clusters_with_outer_waters": [{"hydrogen_bonds_given_to_the_outer_waters": 10, "hydrogen_bonds_taken_from_them": 1, "ωB97M-V_charge_on_them_e": 0.82, "B3LYP-D4_bonds_to_the_centre_Å": {"amine N of N₂H₄": [2.087], "H₂O": [2.029, 2.037, 2.044, 2.049, 2.136]}, "ωB97M-V_chemical_potential_less_that_with_no_outer_waters_kJ_per_mol": -88.8}], "the_first_cluster's_B3LYP-D4_atoms_Å": "Ru 0.000 0.000 0.000; N -0.999 -1.086 1.476; N -0.840 -2.508 1.273; H -2.001 -0.884 1.401; H -0.715 -0.832 2.438; H -1.554 -3.006 1.813; H 0.070 -2.772 1.662; O 1.067 1.098 -1.490; O -0.296 -1.646 -1.175; O 0.239 1.682 1.146; O 1.767 -0.807 0.614; O -1.783 0.723 -0.646; H 0.525 1.432 -2.231; H 1.855 0.608 -1.825; H -0.545 -2.364 -0.530; H 0.448 -1.975 -1.767; H -0.331 1.734 1.984; H 0.055 2.521 0.624; H 2.507 -0.696 -0.034; H 2.089 -0.686 1.560; H -2.358 1.144 0.082; H -1.682 1.379 -1.391; O 3.172 -0.545 -1.663; H 4.092 -0.439 -1.947; H 2.807 -1.334 -2.134; O 0.005 -0.511 4.165; H 0.963 -0.509 3.925; H -0.085 -1.077 4.946; O 2.646 2.267 2.521; H 1.869 2.149 1.934; H 3.373 2.518 1.931; O -1.239 1.737 3.279; H -0.852 0.996 3.800; H -1.141 2.562 3.813; O 1.671 -2.550 -2.678; H 1.480 -2.574 -3.629; H 1.891 -3.484 -2.416; O -0.400 3.875 -0.209; H 0.228 4.612 -0.176; H -1.241 4.213 0.190; O -1.073 2.505 -2.482; H -1.623 2.938 -3.152; H -0.845 3.191 -1.809; O 2.513 -0.353 3.082; H 2.719 0.616 2.991; H 3.315 -0.780 3.422; O -2.830 4.536 0.864; H -3.435 5.020 0.280; H -2.826 5.039 1.695; O -3.168 1.781 1.278; H -3.163 2.751 1.113; H -2.582 1.677 2.062; O 2.256 -5.080 -1.918; H 3.041 -5.124 -1.349; H 1.546 -5.469 -1.383; O -0.961 4.041 4.723; H -1.782 4.545 4.840; H -0.341 4.675 4.328"}], "run_times": ["a search by a learned potential (OrbMol-v2, with a cheap continuum), with single points by B3LYP-D4 in C-PCM water in PySCF, 6 runs (3 to 25 atoms): 18 to 299 s each on 8 vCPUs (AMD EPYC, Intel Xeon).", "relaxation of the likeliest forms by B3LYP-D4 in C-PCM water, in PySCF, 5 runs (19 to 25 atoms): 261 to 1,607 s each on 8 vCPUs (AMD EPYC, Intel Xeon).", "a search by a learned potential (OrbMol-v2, with a cheap continuum), with single points and forces by B3LYP-D4 in C-PCM water in PySCF, 3 runs (19 to 25 atoms): 160 to 790 s each on 8 vCPUs (AMD EPYC, Intel Xeon).", "relaxation of the likeliest forms by B3LYP-D4 in C-PCM water, in PySCF, 2 runs (3 to 6 atoms): 17 to 38 s each on 4 vCPUs (AMD EPYC, Intel Xeon).", "vibrations by B3LYP-D4 in C-PCM water, in PySCF, 2 runs (3 to 6 atoms): 5 to 16 s each on 4 vCPUs (AMD EPYC).", "def2-TZVPD single points in PySCF, in four functionals in SMD water, and in ωB97M-V also in C-PCM and a vacuum, 10 runs (3 to 22 atoms): 11 to 886 s each on 4 vCPUs (AMD EPYC, Intel Xeon).", "vibrations by B3LYP-D4 in C-PCM water, in PySCF, 3 runs (19 to 22 atoms): 388 to 695 s each on 16 vCPUs (AMD EPYC).", "a search of outer waters by a learned potential (OrbMol-v2, with a cheap continuum), 8 runs (42 to 58 atoms): 464 to 1,204 s each on 32 vCPUs (AMD EPYC, Intel Xeon).", "relaxation with outer waters by B3LYP-D4 in C-PCM water, in PySCF, 8 runs (42 to 58 atoms): 458 to 2,056 s each on 16 vCPUs (AMD EPYC, Intel Xeon).", "vibrations with outer waters by B3LYP-D4 in C-PCM water, in PySCF, 16 runs (42 to 58 atoms): 959 to 1,894 s each on 32 vCPUs (AMD EPYC, Intel Xeon).", "def2-TZVPD single points in PySCF, in three functionals in SMD water, 3 runs (55 atoms): 1,145 to 2,246 s each on 16 vCPUs (AMD EPYC).", "def2-TZVPD single points in PySCF, in three functionals in SMD water, 3 runs (42 atoms): 605 to 648 s each on 8 vCPUs (AMD EPYC).", "def2-TZVPD single points in PySCF, in three functionals in SMD water, 2 runs (58 atoms): 1,143 to 1,715 s each on 32 vCPUs (AMD EPYC, Intel Xeon)."]}